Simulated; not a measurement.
{"step": "Hf(N(CH3)2)3(NH3)* → Hf(N(CH3)2)2(NH3)* + N(CH3)2*", "face": "HfN(100)", "about": "Part of a network of reactions for the thermal atomic layer deposition of HfN on itself. The slab was cut from the crystal at rev-vdW-DF2's lattice (a = 4.529 Å), and is 6.9 Å thick, with its lowest 50% of atoms held and Hf and N outermost. In rev-vdW-DF2 it had the lowest surface energy of 6 endings with the film's own formula, of 6 low-index faces that aren't polar, each in its smallest cell. In rev-vdW-DF2's tests of this slab with Cl, CO and an adatom, a finer k-mesh than the energies' moved an energy of adsorption by up to 0.02 eV (1.1%), a wider cell (where the site was the same) by 0.01 eV (0.6%), and more held layers by 0.07 eV (3.0%), where the percentages are of those energies' mean size. Its low work function can bring the program's warning of density in the vacuum, but 7.5 Å more vacuum moved the energies of NH₃, NH₂ and Br by at most 0.001 eV (0.1% of their binding). Vibrations are taken on a rigid slab, so by the reduced mass the stretch of a bond to one of its N, other than H's, can be a quarter or more too low.", "method": "Plane-wave PAW DFT in our DFT code. rev-vdW-DF2 made the structures and vibrations, from starts that learned potentials proposed, and r²SCAN+rVV10, optB88-vdW and RPBE are single points on those structures. optB88-vdW is close kin to rev-vdW-DF2, so their agreement shows little, and RPBE has no dispersion, so it binds large fragments too weakly. A star marks what is adsorbed. Each fragment is alone in its cell on a clean face, where a film that grows is crowded and rough. Energies are electronic, with no zero-point energy unless they say so. The slab is Hf60N60, with its lowest 60 atoms held, in a cell of 1.54 nm² by 25 Å, with a dipole correction. Its k-mesh is 2×2 shifted for structures and 3×3 shifted for energies, which are extrapolated from a Gaussian smearing of 0.2 eV. Each energy had a search for lower electronic states. rev-vdW-DF2's also tested for a magnet, and the other methods have spin only where it found one. Wavenumbers are with the slab held still, so by the reduced mass the stretch of a bond to one of its atoms is too low, by up to about half where that atom is much the lighter. Reactants and products are each at their lowest found, and apart, from runs that aren't among those timed here. Atoms count as bonded within 1.22 times the sum of their covalent radii plus 0.1 Å, and hollows of different stacking aren't told apart.", "search": "The learned potential PET-MAD began 18 scans and 40 guesses with the bonds half made, and refined the lowest, which it also tried at 24 other places. Another learned potential climbed from 32 copies of the lowest tops. DFT tried 2 of the lowest paths, and a lower one may exist. Moves between sites and conformers are taken to be faster than the step. One calculator jumped between all these structures, which is the likely cause of any warning on its trajectory's energy.", "known_errors": ["Against 15 barriers of small molecules on Ru, Rh, Ir and NiAl, derived from measurements (three are those of functionals that match molecular beams, one of them RPBE), the mean absolute error was 0.41 eV (46% of the mean size) in rev-vdW-DF2, 0.50 (55%) in r²SCAN+rVV10, 0.35 (39%) in optB88-vdW and 0.16 (18%) in RPBE. On average rev-vdW-DF2 put the 7 from the gas 0.56 eV (77%) too low, the 5 splittings on the surface 0.29 eV (31%) too low and the 3 recombinations 0.28 eV (22%) too high. In rev-vdW-DF2, 29 differences between them of over 0.2 eV (0.87 on average) were 58% off, and 86% had the right sign. So rev-vdW-DF2 missed our pass mark (0.2 eV and 25%, with differences under 50% off and 85% right in sign). RPBE met it. Trends between faces are barely tested. No measured case had a halogen, a precursor or a large ligand, or was on Mo or a silicide.", "In all 26 whole reactions that were checked against tabulated enthalpies (of metal halides, carbonyls and RuO₄), all four methods put the way from the gaseous precursor to the film too far uphill, by a mean 1.6 to 1.9 eV a molecule (47% to 57% of the mean size). Their spread doesn't show this error, and how it's shared among the steps is unknown.", "A random 162 steps were searched again on PET-MAD alone, about three times as hard and from another seed. In rev-vdW-DF2 its top was over 0.1 eV lower (about 14% of a typical barrier) in 24, and that much higher in 11. Only 10 of the lower ones were converged saddles that lead to the products, and those were at most 0.5 eV lower.", "As a test of the program alone, VASP made r²SCAN+rVV10 single points on the same structures for 1099 steps of smaller fragments without spin. Its barriers differed from our DFT code's by a mean 0.004 eV (0.6% of their mean size), and by at most 0.03."], "outcome": "The top is a saddle that was converged on DFT's forces, with a negative curvature along its mode. DFT relaxations from its two sides gave the structures before and after it. Those could stop at 0.05 eV/Å, so either may be a shelf and no true minimum.", "top_above_the_reactants_eV": {"r²SCAN+rVV10": 0.54, "optB88-vdW": 0.6, "RPBE": 0.51}, "reaction_energy_eV": {"rev-vdW-DF2": -0.36, "r²SCAN+rVV10": -0.49, "optB88-vdW": -0.44, "RPBE": -0.86, "range": "0.50 eV, 93% of their mean size (0.13 eV without RPBE)", "signs": "agree"}, "rates": {"about": "By transition-state theory, at kT/h over the highest in free energy of the top and the two sides, with no tunnelling, diffusion or count of equivalent paths. Where two fragments meet, a constant is per site, and is to be multiplied by both coverages. The adsorbate's atoms vibrate harmonically on a rigid slab, with imaginary modes and those under 50 cm⁻¹ raised to that, which understates the entropy of what is loosely bound.", "°C": [200, 300, 400], "forward": {"rev-vdW-DF2_zero_point_change_to_the_top_eV": -0.06, "rev-vdW-DF2_prefactor_over_the_top_at_300_°C_per_s": "5.5e+13", "log10_rate_constant_per_s": {"rev-vdW-DF2": [7.3, 8.5, 9.3], "r²SCAN+rVV10": [8.6, 9.6, 10.2], "optB88-vdW": [7.9, 9.0, 9.8], "RPBE": [8.9, 9.8, 10.5], "range": [1.6, 1.3, 1.2], "range_without_RPBE": [1.3, 1.1, 0.9]}}, "backward": {"rev-vdW-DF2_zero_point_change_to_the_top_eV": -0.01, "rev-vdW-DF2_prefactor_over_the_top_at_300_°C_per_s": "4.9e+11", "log10_rate_constant_per_s": {"rev-vdW-DF2": [1.0, 2.8, 4.1], "r²SCAN+rVV10": [0.8, 2.7, 4.0], "optB88-vdW": [0.8, 2.7, 4.0], "RPBE": [-2.8, -0.3, 1.5], "range": [3.8, 3.1, 2.6], "range_without_RPBE": [0.2, 0.1, 0.1]}}}, "in_rev-vdW-DF2": {"apart": {"Hf(N(CH3)2)3(NH3)*": "Hf to 4 Hf and 1 N; N to 1 Hf (×3)", "Hf(N(CH3)2)2(NH3)*": "Hf to 4 Hf and 1 N; N to 1 Hf (×2)", "N(CH3)2*": "N to 1 Hf"}, "along_the_path": {"before": {"eV_against_the_top_on_the_structures_mesh": -0.67, "parting_Hf1–N15_Å": 2.27, "bonded": "Hf to 4 Hf and 1 N; N to 1 Hf (×3)"}, "top": {"eV_against_the_top_on_the_structures_mesh": 0.0, "parting_Hf1–N15_Å": 3.73, "bonded": "Hf to 4 Hf and 1 N; N to 1 Hf (×2); C to 1 Hf; N to 2 Hf"}, "after": {"eV_against_the_top_on_the_structures_mesh": -1.15, "parting_Hf1–N15_Å": 5.23, "bonded": "Hf to 4 Hf and 1 N; N to 1 Hf (×3)"}}, "at_the_top": {"bonds_to_the_slab_Å": {"Hf1–N(s)": [2.12], "Hf1–Hf(s)": [3.05, 3.1, 3.11, 3.17], "N6–Hf(s)": [2.33], "C11–Hf(s)": [2.81], "N15–Hf(s)": [2.31, 2.76], "N24–Hf(s)": [2.34]}, "own_bonds_Å": {"Hf1–N6": 2.27, "C2–N6": 1.46, "N6–C7": 1.47, "C11–N15": 1.44, "N15–C16": 1.44, "Hf1–N24": 2.27, "C20–N24": 1.46, "N24–C25": 1.46, "Hf1–N29": 2.4}, "bader_charge_e": -0.97, "bader_charges_e": {"Hf1": 1.28, "C2": 0.3, "N6": -1.21, "C7": 0.3, "C11": 0.29, "N15": -1.13, "C16": 0.34, "C20": 0.3, "N24": -1.22, "C25": 0.31, "N29": -1.09}, "work_function_eV": {"clean": 2.87, "with_it": 2.18}, "d_band_centre_of_the_bonded_atoms_when_clean_eV": 1.44, "largest_move_of_a_slab_atom_Å": 0.35, "wavenumbers_cm-1": "130i 47i 40 72 77 86 93 102 114 121 128 132 148 156 168 186 211 218 224 239 241 248 256 260 283 290 294 302 351 374 387 432 452 465 474 511 893 906 910 1022 1027 1031 1049 1059 1061 1089 1103 1109 1111 1116 1122 1149 1184 1192 1197 1360 1360 1366 1383 1386 1391 1394 1402 1404 1415 1416 1421 1429 1433 1433 1447 1447 1460 1584 1589 2705 2727 2745 2756 2763 2790 2804 2806 2816 2819 2827 2829 2872 2874 2984 2992 3015 3096 3299 3400 3431", "structure_Å": "Hf1 0.00 0.00 2.11; C2 1.86 -2.46 2.91; H3 1.82 -2.44 4.02; H4 2.76 -3.07 2.65; H5 0.96 -2.97 2.53; N6 1.96 -1.11 2.34; C7 3.09 -0.43 2.98; H8 3.19 0.60 2.60; H9 2.98 -0.39 4.09; H10 4.05 -0.97 2.79; C11 0.38 4.63 2.66; H12 0.94 5.60 2.66; H13 0.13 4.46 3.74; H14 -0.60 4.80 2.16; N15 1.13 3.56 2.05; C16 2.40 3.49 2.73; H17 2.29 3.25 3.81; H18 3.04 2.68 2.30; H19 2.99 4.44 2.66; C20 -2.00 2.34 3.02; H21 -2.93 2.92 2.80; H22 -1.96 2.23 4.13; H23 -1.13 2.92 2.70; N24 -2.00 1.05 2.34; C25 -3.10 0.25 2.87; H26 -3.07 0.20 3.98; H27 -3.08 -0.77 2.47; H28 -4.09 0.71 2.63; N29 0.01 0.04 4.51; H30 -0.92 0.06 4.92; H31 0.51 -0.76 4.92; H32 0.50 0.89 4.81; Hf(s) -1.11 -1.86 -0.04; Hf(s) 2.04 -1.02 0.01; Hf(s) -1.91 1.29 0.02; Hf(s) 1.20 2.21 0.18; N(s) 0.08 0.16 -0.01; Hf(s) 0.49 5.19 -0.09"}}, "notes": ["Whatever has over nine atoms other than H is in a wider cell than the rest. Each energy is taken against its own cell's clean slab."], "run_times": ["a search for a fragment's poses with the learned potential PET-MAD (152 atoms): 2,439 s on 16 vCPUs (Intel Xeon).", "a search for a step's saddles with the learned potential PET-MAD (152 atoms): 3,349 s on 16 vCPUs (AMD EPYC).", "rev-vdW-DF2 search for a saddle and its ends in our DFT code, with the learned potential PET-MAD choosing the steps, 2 runs (152 atoms): 550 to 3,911 s each on 16 vCPUs (AMD EPYC, Intel Xeon).", "rev-vdW-DF2 relaxation of a slab in our DFT code (120 atoms): 125 s on 16 vCPUs (AMD EPYC).", "a run of our DFT code that needed more memory, 2 runs (120 to 152 atoms): 1,033 to 1,107 s each on 16 vCPUs (Intel Xeon).", "rev-vdW-DF2 single point on a slab in our DFT code, with a search for lower electronic states, 2 runs (120 to 152 atoms): 697 to 928 s each on 32 vCPUs (AMD EPYC).", "r²SCAN+rVV10 single point on a slab in our DFT code, with a search for lower electronic states, 2 runs (120 to 152 atoms): 899 to 1,130 s each on 16 vCPUs (Intel Xeon).", "optB88-vdW single point on a slab in our DFT code, with a search for lower electronic states, 2 runs (120 to 152 atoms): 219 to 237 s each on 16 vCPUs (AMD EPYC).", "RPBE single point on a slab in our DFT code, with a search for lower electronic states, 2 runs (120 to 152 atoms): 162 to 211 s each on 16 vCPUs (AMD EPYC).", "rev-vdW-DF2 single point on a slab in our DFT code, with a search for lower electronic states (120 atoms): 70 s on 16 vCPUs (AMD EPYC).", "searches for saddles and their ends with a learned potential, and not DFT (152 atoms): 20 s on one shared H100.", "rev-vdW-DF2 force constants of an adsorbate by finite differences in our DFT code, 6 runs (152 atoms): 1,618 to 4,547 s each on 16 vCPUs (AMD EPYC, Intel Xeon)."]}